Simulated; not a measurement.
{"formula": "Bi2TeSe2", "space_group": "R-3m", "property": "point defect", "of": {"defect": "F on Te's site"}, "method": {"name": "r²SCAN+rVV10 supercell at one k-point, searched from several starting structures in PBEsol, corrected for its size, and set against HSE06's band edges", "program": "VASP 6.6.1, with our DFT code for the band edges and the permittivity, and pydefect 0.10.1 for the correction", "known_error": "Twenty donors' levels were 0.15 eV from measured ones on average, but the seven deeper than 0.1 eV were 0.4 off and the worst 1.4; formation energies were 0.5 eV off for Schottky and Frenkel pairs, nearly all in halides, and a like calculation of neutral oxygen vacancies was 0.8 eV off."}, "notes": ["Charges from +1 to −1 were calculated, in a supercell of 50 atoms whose images lie 11.2 Å apart. There, at one mean-value k-point, away from Γ, VASP relaxed ten defect structures with PBEsol, and then, with r²SCAN+rVV10, the best at each charge that the defect held. A relaxation stops, often at its first step in the second functional, once it is predicted to gain under 4 meV more in the first or 8 meV in the second, and that gain is counted. One that runs out of steps may have up to 50 meV left. The size correction (after Kumagai and Oba) uses a static permittivity of 16 to 104 by axis.", "F₂ is taken as no richer than at 1000 K and 1 bar, and all else is at 0 K.", "Only the nearest neighbours are listed, so longer bonds may be left out.", "The remaining notes are on the crystal's structure and ground state.", "The ground state's two gaps alone don't show whether spin–orbit coupling has inverted the bands.", "Without spin–orbit coupling, the gap in r²SCAN+rVV10 of a compound of Pb, Bi or Po can be far wider than the real one, as it is in PbTe and Bi₂Te₃.", "With spin–orbit coupling a gap in r²SCAN+rVV10 is usually too narrow, unless the bands are inverted, so it needn't be nearer the real one than the gap without."], "caution": "Some of these results are doubtful; see the notes after them.", "values": {"host_band_gap_eV": 1.19, "stable_charges": [1, -1], "transition_levels": [{"charges": "+1/-1", "above_valence_band_eV": 0.82, "below_conduction_band_eV": 0.37}], "formation_energy_with_fermi_level_at_valence_band_top_eV": {"+1": 0.07, "0": 1.07, "-1": 1.72}, "formation_energy_with_fermi_level_in_mid_gap_eV": 0.67, "growth_for_these_energies": {"favours_the_defect": "most", "chemical_potentials_from_elements_at_0_K_eV": {"F": -3.56, "Te": -0.49}, "in_equilibrium_with": ["the phases into which the crystal would decompose, in its place", "elemental Bi", "solid Bi₂Se₃ from the Materials Project", "solid BiF₃ from the Materials Project"]}, "capture_of_a_carrier": {"charge_before": -1, "captures": "hole", "zero_phonon_line_eV": 0.65, "relaxation_energy_eV": 0.35, "mean_phonon_energy_meV": 12, "huang_rhys_factor": 28.9, "classical_barrier_to_nonradiative_capture_eV": 0.07, "emission_peak_if_radiative_eV": null, "emission_width_at_300_K_eV": null}}, "structure": {"cell": {"a": 4.236, "c": 29.873}, "sites": [["Bi", "6c", 0, 0, 0.4043], ["Te", "3a", 0, 0, 0], ["Se", "6c", 0, 0, 0.2122]], "relaxed_in": "r²SCAN+rVV10", "starting_structure": "a calculated one from the Materials Project"}, "ground_state": {"method": "r²SCAN+rVV10", "program": "our DFT code", "energy_above_hull_meV_per_atom": 41, "magnetic_order": "none"}, "notes_on_the_results": {"notes": ["Aligned by the mean electrostatic potential, HSE06's valence-band top lies 0.18 eV below r²SCAN+rVV10's, and its conduction-band bottom 0.03 eV above r²SCAN+rVV10's, whose gap is 0.98 eV with the supercell's settings. These values leave out spin–orbit coupling, which narrows the ground state's gap by 0.92 eV. Unless it is said below, a deep level stays put while those edges move, so its depth changes by that edge's shift.", "The level (+1/−1) takes more than one electron at once (negative U), and there the charge 0 lies 0.17 eV higher.", "At a charge of +1, it has 3 Bi at 2.52 to 2.55 Å, where Te had 6 Bi at 3.24 Å, and lies 1.1 Å off the site. At a charge of −1, it has 3 Bi at 2.50 to 2.53 Å, where Te had 6 Bi at 3.24 Å, and lies 1.3 Å off the site.", "These energies put the crystal 41 meV per atom above its competing phases of other formulas, so it is taken as level with them, which narrows the chemical potentials' range or fixes them.", "At a charge of −1 the defect can capture a hole from the valence-band top, which frees 0.65 eV. The atoms then move, by 5.4 amu^½ Å in mass-weighted distance, and give 0.35 eV to phonons, so the emission peaks at 0.30 eV. Of that relaxation, 0.03 eV is the correction for the cell's size, mostly for the ions' polarisation beyond it. The motion and its forces are only those within the cell. By the forces that set off that motion, the phonons' mean energy is 12 meV, and so the Huang–Rhys factor is 29. That makes the band 0.15 eV wide at half its height in the cold, and 0.32 eV at 300 K. The two states' parabolas cross 0.07 eV up, which is the classical barrier to capture without light. Any error in HSE06's gap passes into these energies. This capture is at the level (0/−1), 0.65 eV above the valence-band top and 0.55 eV below the conduction-band bottom. That isn't among the levels above, since the state at a charge of 0 misses being stable by 0.17 eV where it comes nearest. In that state, with one unpaired electron and 81% of the atoms' spin on three Bi and three Se, it has 3 Bi at 2.50 to 2.54 Å, where Te had 6 Bi at 3.24 Å, and lies 1.2 Å off the site. Stiff modes rule the phonons' mean energy, so the Huang–Rhys factor is a lower bound. By these energies so much of what the capture frees goes to phonons that it would hardly give light, so its peak and width are only for information. In our tests in GaN, this method's emission peaks were 0.15 to 0.9 eV too low.", "The remaining notes are on the crystal's structure and ground state.", "Another structure of this formula, one from the Materials Project in space group R3m, lies 40 meV per atom below the crystal."]}, "run_times": {"this_property": ["Our DFT code, r²SCAN single point, 2 runs (5 atoms): 6 s (81 k-points) and 6 s (338 k-points) on 4 vCPUs (Intel Xeon).", "Our DFT code, r²SCAN single point with band energies, 4 runs (5 atoms): from 5 s (121 k-points, bands at 4 k-points) to 8 s (81 k-points, bands at 59 k-points) on 4 vCPUs, summing to 26 s.", "Our DFT code, HSE06 single point with band energies (5 atoms, 100 k-points, bands at 7 k-points): 65 s on 16 vCPUs (AMD EPYC).", "Our DFT code, r²SCAN DFPT Γ-point phonons, permittivity and Born charges with their ground state (5 atoms, 200 k-points, 1,350-point k-mesh for the density and further k-points of its own for the field's response): 44 s on 16 vCPUs (AMD EPYC).", "pydefect, finite-size charge corrections, 10 runs: 2 to 3 s each on 4 vCPUs, summing to 22 s.", "Its runs, timed or not, include those on the perfect crystal, and any on an element, but not those behind its hull of competing phases."]}}